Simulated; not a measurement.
{"film": "TiSi", "face": "TiSi(210)", "precursor": "TiCl4", "co_reactants": ["SiH3CH3"], "about": "A calculated cycle of thermal atomic layer deposition (ALD), in growth on one face of the film itself, so it says nothing of nucleation on another material. Its values are calculated, and use a measurement only where they say so. The precursor and the process may never have been tried, and volatility wasn't calculated. * marks an adsorbed species, (g) a gas and (s) a solid. Formulas show which atoms are joined, and no multiple bonds.", "caveat": "In rev-vdW-DF2's tests of this slab with Cl, CO and an adatom, a finer k-mesh than the energies' moved an energy of adsorption by up to 0.005 eV (0.3%), a wider cell (where the site was the same) by 0.006 eV (0.4%), and more held layers by 0.03 eV (1.6%), where the percentages are of those energies' mean size.", "series": ["Thermal ALD on TiSi(210) with SiH3CH3, in which the metal's precursor changes", "Thermal ALD on TiSi(210) from TiCl4, in which the co-reactant changes", "Thermal ALD from TiCl4 and SiH3CH3, in which the film or its face changes"], "conditions": "TiCl4 at 10 Pa for 2 s, then SiH3CH3 at 100 Pa for 10 s, each followed by 5 s in vacuum.", "method": {"slab": "The slab was cut from the crystal at rev-vdW-DF2's lattice (a = 6.520, b = 3.632, c = 4.994 Å), and is 8.2 Å thick, with its lowest 56% of atoms held and Si outermost. In rev-vdW-DF2 it had the lowest surface energy of 38 endings of 9 low-index faces that aren't polar, each in its smallest cell, at chemical potentials midway between those of the film's equilibria with its two neighbouring solids.", "dft": "Plane-wave PAW DFT in our DFT code. Each adsorbed fragment and each step was calculated alone on a slab about 11 to 14 Å wide. Learned potentials proposed poses and paths, and rev-vdW-DF2 gave the structures and the adsorbates' harmonic vibrations. r²SCAN+rVV10, optB88-vdW and RPBE are single points on those. optB88-vdW is close kin to rev-vdW-DF2, so their agreement shows little. RPBE has no dispersion, and can leave a molecule unbound on those structures, which acts as a false barrier to its landing, so its kinetics means little for bulky precursors.", "network": "The steps were listed by rule: the loss of each ligand, the scissions of small fragments, chosen transfers of H and of ligands, and the ways to volatile products. A step outside that list may be faster. A metal complex or silane that any of our cycles doses is taken only in the pose in which it lands, even where a step makes it on the face. Some have a form that is lower by 0.2 to about 2 eV, so such a step can be far too slow. No step here joins C* to C2*, which can matter. ", "rates": "Harmonic transition-state theory, on the adsorbates' own modes less a saddle's lowest, with those under 50 cm⁻¹ raised to that, and ideal gases with their full entropy. There's no tunnelling, and equivalent paths count once. Diffusion and a molecule's landing in its adsorbed state are assumed to have no barrier. An atom joins or leaves a solid, with no barrier, as a bare adatom. On a flat face a lone one usually lies well above the solid, so the last ligand may leave more easily at a real step or island. A metal atom can also do so with one of the face's O, as at a kink, and in a further run with one halogen. Either can give etching, which may or may not be real. Where DFT's layers of a compound film's own elements, or of Al or Zn, gather into islands, atoms also pass straight between those and the solids, which can speed etching as well as growth, though a step's values are a lone adatom's. Other atoms first have to leave theirs.", "simulation": "Our own mean-field rate equations, with 15 sites a nm² and nothing fitted to measurements, ran from the clean face for up to 100 cycles. Residues can go on building up for thousands, so even a growth that isn't marked as still changing may later fall, or stop. By-products never return, one with a metal, Si or B but no C or H leaves no faster than its vapour pressure in that functional allows (where it isn't also a reactant, and the calculated solids and 100 Pa of O2 can make it up; RPBE's is often many powers of ten above the others', and can give false etching), and the face keeps its structure. In a cycle, residues stay on top and block the face, and a solid that their chemical potentials favour is only noted. The precursor was also run by itself, on the steps that all its cycles on this face share, and once more with its metal's carbides, nitrides, oxides and phosphides free to grow and one atomic layer of the film within reach. Any carbon of its own can also become graphite, with no barrier, in a third such run, and in no other. In those three its own O, and its N except on a nitride, are crowded as its other fragments are. No other solid has a surface of its own, so the model can miss the growth of an oxide that ends a real window. The cycles ended sooner only where they repeated exactly, or were very slow to integrate. Any others are marked as still changing if their deposit varied by over 5% plus 0.005 atoms a nm² in the last 30, unless they swing. A swing's mean can depend on the time steps. The metal and each calculated compound of the film's two elements can grow, with no barrier to nucleation or to mixing, though a bare metal atom reaches a compound only through its pure solid, and one atomic layer of the earlier film can react in each cycle, or in the whole of a reactant's run by itself. Many windows rest on that depth. Si or B that nothing takes up stays adsorbed, so its dose limits itself by assumption. Bare foreign adatoms that are under 1e-20 a site name no solid, unless the face also holds islands of them, or bare carbon chains.", "crowding": "A fragment's binding weakens as in DFT's layers of it, or of one with the same two or more atoms other than H, and steeply beyond the densest, which a small cell can make too sharp for a large ligand. Any other, and NH3, is raised by the layer's spreading pressure times its van der Waals footprint, and if it's volatile by at most its binding. Any attraction in DFT's layers is left out, unless single atoms gather into islands. A gas with a calculated vapour pressure counts as volatile above 1e-4 Pa, a sharp switch that can itself start or stop the growth. Only this cycle's own layers lend their curves, so another cycle on this face may crowd the same fragment differently. A molecule that may lie on top of the layer takes almost no room, so one that evaporates slowly can pile up past a layer. A metal complex's saddle is raised as its reactants are, and any other by the mean of its two sides. There are no hydrogen bonds between unlike species, so NH3 and H2O are hindered too much. In 5678 of our rev-vdW-DF2 calculations of a fragment or a saddle in a layer of another, made after this rule was chosen, the mean rise was 0.52 eV, and 0.80 eV by this rule, whose mean error was 0.50 eV (77% of the rises' mean size). 40% of those layers were of O, CO, Cl or F, and 75% on pure metals. A full layer can jam, since a step's products need their whole size in it, which can give a false lack of growth. Growth can be very sensitive to those sizes: making one residue 7% smaller cut one cycle's a hundredfold, and giving fragments that differ only in H their own sizes, in place of one, moved some onsets by over 200 K, in several functionals alike. The model also assumes that H crowds only H, that bare metal atoms crowd only each other, that a co-reactant's own O, N, halogen, Si, B, Al or Zn species crowd only each other (but for O beside a halide or oxide precursor), and that all the rest crowd each other. In DFT's layers those groups do crowd each other. The assumption stands in for a real layer's defects and for reactions on top of it, so the groups' amounts can add up to more than a real face holds. One further run has a single group."}, "checks_against_measurements": ["This model missed our pass mark against published processes (70% of each outcome right, and temperatures within 50 K, better than guessing their median and 75% in order). So did an earlier version, whose cases guided its changes. It ran at its own doses, on flat faces, and is fitted to no case, but wasn't built blind to any. Growth counted, self-limited or not, at any temperature that the paper tried, unless one foreign solid stayed favoured. The figures are rev-vdW-DF2's. Its new cases are too few for a pass. Of 6 processes that grew the metal, it grew it in 3, but all of those are just old cases with one more dose. In 6 that grew an oxide or a nitride, it grew no metal, but nothing else either. For 7 precursors, its temperatures of decomposition were a mean 219 K from the published ones (42% of the absolute temperature; +162 K with its sign), or 120 K (23%; +40 K) if their carbon can become graphite, against 85 K for guessing their median. Many of the published ones are only upper bounds, and one is disputed. On the old cases, which are no test of the changes, it grew the metal in 19 of the 24 that did (RPBE in 4, and rev-vdW-DF2 in 2 if every adsorbate crowds every other), and wrongly in 3 of the 11 that didn't. It was off by 78 K (16%; +58 K) in 18 lowest reported temperatures of growth, against 47 K for guessing, and by 267 K (50%; +255 K) in 8 of decomposition, or 126 K (24%; +37 K) with graphite, against 86 K. Temperatures outside 50 to 650 °C count as those ends, and without graphite 9 of the 15 precursors didn't decompose below 650 °C. Most of the processes that grew the metal burn the ligands of Ru, Rh or Ir, and none confirms the model's growth from a chloride, or of a silicide or an aluminide.", "The model also missed our pass mark on published processes for Co, Cu, Ni, Pt, W and four nitrides, with no silicide or aluminide among them. They were listed beforehand, but the model was then changed after runs on closely related cycles, and a few weren't calculated. In rev-vdW-DF2 it grew the metal in 13 of 15 that did (7 if every adsorbate crowds every other, and 4 in RPBE), though two of those were only a Cu precursor's own decomposition. The count stayed at 13 until more of nitrogen's steps were added, which made it 14, but that came after these results had been seen, so the gain is no test. It grew the metal in just 2 of 12 more that had been set aside as poorer tests. It grew a conducting nitride in 2 of 10 that did, and only from 450 °C. Of 28 that gave an oxide, another nitride or nothing, it wrongly grew the conductor in 11 (4 with that crowding), and nothing in 14. With O₂ or O₃ as the only co-reactant, all 12 processes of Co, Cu, Ni and W really gave oxides, but it gave the metal in 7. It was off by a mean 122 K (23% of the absolute temperature; +89 K with its sign) in 11 lowest reported temperatures of growth, most of all on the nitrides, against 79 K for guessing their median. In 11 temperatures of decomposition, many only bounds and none on Cu or Ni, it was off by 264 K (51%; +264 K), or 135 K (26%; +84 K) with graphite, against 66 K. Those figures count as 650 °C the 2 that didn't grow below that, and the 7 that didn't decompose (1 with graphite).", "Against the tabulated enthalpies of 26 whole reactions of 12 precursors (halides, carbonyls and RuO₄), for each molecule of precursor, the mean absolute error was 1.57 eV (47% of the mean size) in rev-vdW-DF2, 1.59 (47%) in r²SCAN+rVV10, 1.94 (57%) in optB88-vdW and 1.76 (52%) in RPBE. Every one was too far uphill in every method, so the methods' spread doesn't show this error. VASP repeated three of them in all but RPBE, and was a further 0.05 to 0.36 eV uphill (2% to 13% of the error). In rev-vdW-DF2, 93 differences between them of over 0.3 eV (5.1 on average) were 15% off, and 95% had the right sign. So rev-vdW-DF2 missed our pass mark (0.5 eV and 15%). For 3 that burn two precursors' ligands, the mean absolute error was 5.53 eV (8.9% of the mean size) in rev-vdW-DF2, 4.46 (7.1%) in r²SCAN+rVV10, 5.67 (9.1%) in optB88-vdW and 4.88 (7.8%) in RPBE. So rev-vdW-DF2 missed our pass mark (the same).", "Against 15 barriers of small molecules on Ru, Rh, Ir and NiAl, derived from measurements (three are those of functionals that match molecular beams, one of them RPBE), the mean absolute error was 0.41 eV (46% of the mean size) in rev-vdW-DF2, 0.50 (55%) in r²SCAN+rVV10, 0.35 (39%) in optB88-vdW and 0.16 (18%) in RPBE. On average rev-vdW-DF2 put the 7 from the gas 0.56 eV (77%) too low, the 5 splittings on the surface 0.29 eV (31%) too low and the 3 recombinations 0.28 eV (22%) too high. In rev-vdW-DF2, 29 differences between them of over 0.2 eV (0.87 on average) were 58% off, and 86% had the right sign. So rev-vdW-DF2 missed our pass mark (0.2 eV and 25%, with differences under 50% off and 85% right in sign). RPBE met it. Trends between faces are barely tested. No measured case had a halogen, a precursor or a large ligand, or was on Mo or a silicide.", "Against 9 binding energies of H, O and small molecules on Ru, Rh and Ir, derived from measurements, the mean absolute error was 0.33 eV (29% of the mean size) in rev-vdW-DF2, 0.49 (43%) in r²SCAN+rVV10, 0.33 (29%) in optB88-vdW and 0.29 (25%) in RPBE. In rev-vdW-DF2, all of them were too strong. RPBE's error is mostly that of NH₃ and two alkanes, which it binds too weakly or not at all. In rev-vdW-DF2, 7 differences between them of over 0.2 eV (0.61 on average) were 25% off, and 100% had the right sign. So rev-vdW-DF2 missed our pass mark (0.2 eV and 25%, with differences under 50% off and 85% right in sign). Trends between faces are barely tested. No measured case had a halogen, a precursor or a large ligand, or was on Mo or a compound."], "this_network": {"fragments": 48, "steps": {"with a saddle": 69, "with no saddle on their lowest proposed path": 2, "with an estimated top": 2, "dropped, since a fragment of theirs falls apart by itself": 1}, "layers": 12}, "how_steps_are_given": "Each functional's list is the reaction energy and the barrier (electronic, in eV), and log10 of the rate constant per second at 200, 300 and 400 °C. All are for the bare face, and count from reactants that lie apart, so crowding changes them. A rate is the constant times each reactant's coverage, and a landing's is for one site at its dose's pressure. The bonds and the prefactor are rev-vdW-DF2's, and the prefactor goes with the electronic barrier at 300 °C. The lists of fastest steps rank only scissions, chosen transfers and desorption, and not additions or most other reverse steps, which may be faster.", "cycle": {"simulation": "rev-vdW-DF2's at 400 °C", "outcome": "no growth of TiSi, with solid C favoured", "route": "A closed route for one unit of film, which doesn't run at any useful rate. It's pieced together from the commonest steps in any of that simulation's cycles, with a preference for taking up a co-reactant and for ordinary by-products.", "net": {"reaction": "TiCl4(g) + 3 SiH3CH3(g) → TiSi(s) + 2 SiCl2(g) + 3 H2(g) + 3 CH4(g)", "electronic energy, and free energy at 200, 300 and 400 °C with each gas at 1 bar, in eV": {"rev-vdW-DF2": [1.91, -0.34, -0.8, -1.26], "r²SCAN+rVV10": [2.61, 0.36, -0.1, -0.56], "optB88-vdW": [2.24, -0.01, -0.47, -0.92], "RPBE": [2.04, -0.21, -0.67, -1.12]}, "agreement": "The functionals agree on the sign at 300 °C, where they differ by up to 0.70 eV, or 137% of its mean size.", "by_other_methods": {"about": "Enthalpy at 298 K, partly from measurement. The gases and the solid's free atoms are in each method, in Gaussians, with rev-vdW-DF2's vibrations. The atoms condense by their elements' measured enthalpies of sublimation (CRC Handbook, 2000), and a compound forms from its elements in rev-vdW-DF2. It has no spin–orbit coupling, whose lowering of a heavy atom would put deposition further downhill. No rate or simulation uses it. Against the tabulated enthalpies of 12 reductions of gaseous halides and oxides by H₂, the mean absolute error was 0.46 eV (20% of the mean size) in ωB97M-V, 0.55 (23%) in ωB97M(2) and 0.35 (15%) in CCSD(T). So ωB97M-V missed our pass mark (0.5 eV and 15%). On the 26 reactions by which the slabs' methods were checked, the mean absolute error was 0.72 eV (21% of the mean size) in ωB97M-V, 0.85 (25%) in ωB97M(2) and 0.32 (9.4%) in CCSD(T). On the 3 that burn ligands, the mean absolute error was 1.68 eV (2.7% of the mean size) in ωB97M-V, 1.68 (2.7%) in ωB97M(2) and 0.32 (2.1%) in CCSD(T) (on the 1 that gave a value). No scored case had Rh or Ir.", "enthalpy_at_25_°C_eV": {"CCSD(T)": 1.75, "ωB97M-V": 1.12, "ωB97M(2)": 1.72}}}, "doses": [{"dose": "TiCl4", "sum": "TiCl4(g) + 3 Si* → TiSi(s) + 2 SiCl2(g)", "steps": [{"step": "TiCl4(g) → TiCl4*", "rev-vdW-DF2": [-2.41, 0.0, 3.8, 3.7, 3.7], "r²SCAN+rVV10": [-2.46, 0.0, 3.8, 3.7, 3.7], "optB88-vdW": [-2.43, 0.0, 3.8, 3.7, 3.7], "RPBE": [-0.79, 0.0, 3.8, 3.7, 3.7]}, {"step": "TiCl4* → TiCl3* + Cl*", "rev-vdW-DF2": [-0.14, 0.29, 9.7, 10.2, 10.6], "r²SCAN+rVV10": [-0.16, 0.28, 9.7, 10.2, 10.6], "optB88-vdW": [-0.16, 0.26, 9.9, 10.4, 10.8], "RPBE": [-0.27, 0.31, 9.4, 10.0, 10.4], "bonds_at_the_saddle": "Ti–Cl 2.88 Å", "log10_prefactor": 12.7}, {"step": "TiCl3* → TiCl2* + Cl*", "rev-vdW-DF2": [0.43, 0.63, 6.1, 7.2, 8.0], "r²SCAN+rVV10": [0.5, 0.67, 5.7, 6.9, 7.8], "optB88-vdW": [0.41, 0.64, 6.0, 7.1, 8.0], "RPBE": [0.28, 0.68, 5.5, 6.8, 7.7], "bonds_at_the_saddle": "Ti–Cl 3.09 Å", "log10_prefactor": 12.8}, {"step": "TiCl2* → TiCl* + Cl*", "rev-vdW-DF2": [1.13, 1.14, 1.1, 3.2, 4.7], "r²SCAN+rVV10": [1.03, 1.03, 2.6, 4.4, 5.7], "optB88-vdW": [1.09, 1.09, 1.9, 3.9, 5.3], "RPBE": [1.02, 1.04, 2.2, 4.1, 5.5], "bonds_at_the_saddle": "Ti–Cl 3.78 Å", "log10_prefactor": 13.2}, {"step": "TiCl* → Ti* + Cl*", "rev-vdW-DF2": [1.06, 1.06, 2.1, 4.2, 5.6], "r²SCAN+rVV10": [1.16, 1.16, 1.0, 3.2, 4.8], "optB88-vdW": [1.04, 1.04, 2.3, 4.3, 5.7], "RPBE": [1.05, 1.05, 2.1, 4.2, 5.6], "bonds_at_the_saddle": "Ti–Cl 3.73 Å", "log10_prefactor": 13.4}, {"step": "Cl* + Si* → SiCl*", "times": "2", "rev-vdW-DF2": [0.25, 0.37, 8.4, 9.1, 9.6], "r²SCAN+rVV10": [0.33, 0.5, 7.1, 8.0, 8.7], "optB88-vdW": [0.25, 0.39, 8.2, 9.0, 9.5], "RPBE": [0.32, 0.49, 7.2, 8.1, 8.7], "bonds_at_the_saddle": "Si–Cl 2.63 Å", "log10_prefactor": 12.4}, {"step": "SiCl* + Cl* → SiCl2*", "times": "2", "rev-vdW-DF2": [0.0, 0.14, 11.1, 11.4, 11.6], "r²SCAN+rVV10": [-0.02, 0.21, 10.4, 10.8, 11.1], "optB88-vdW": [0.06, 0.17, 10.8, 11.2, 11.4], "RPBE": [0.08, 0.26, 9.9, 10.4, 10.7], "bonds_at_the_saddle": "Cl–Si 2.88 Å", "log10_prefactor": 12.7}, {"step": "SiCl2* → SiCl2(g)", "times": "2", "rev-vdW-DF2": [2.48, 2.48, -8.4, -4.0, -1.0], "r²SCAN+rVV10": [2.62, 2.62, -10.0, -5.3, -2.1], "optB88-vdW": [2.42, 2.42, -7.8, -3.5, -0.5], "RPBE": [1.47, 1.47, 2.3, 4.8, 6.5], "log10_prefactor": 17.7}, {"step": "Ti* → Ti(s)", "reaction_energy_eV": {"rev-vdW-DF2": -1.12, "r²SCAN+rVV10": -0.99, "optB88-vdW": -1.12, "RPBE": -1.08}}, {"step": "Ti(s) + Si* → TiSi(s)", "reaction_energy_eV": {"rev-vdW-DF2": -1.76, "r²SCAN+rVV10": -1.96, "optB88-vdW": -1.72, "RPBE": -1.75}}]}, {"dose": "SiH3CH3", "sum": "3 SiH3CH3(g) → 3 H2(g) + 3 CH4(g) + 3 Si*", "steps": [{"step": "SiH3CH3(g) → SiH3CH3*", "times": "3", "rev-vdW-DF2": [-1.17, 0.0, 5.1, 5.0, 5.0], "r²SCAN+rVV10": [-1.23, 0.0, 5.1, 5.0, 5.0], "optB88-vdW": [-1.09, 0.0, 5.1, 5.0, 5.0], "RPBE": [-0.38, 0.0, 4.8, 4.3, 4.0]}, {"step": "SiH3CH3* → SiH2CH3* + H*", "times": "3", "rev-vdW-DF2": [-0.16, 0.26, 11.1, 11.5, 11.8], "r²SCAN+rVV10": [-0.18, 0.31, 10.6, 11.1, 11.4], "optB88-vdW": [-0.1, 0.28, 10.9, 11.3, 11.6], "RPBE": [-0.12, 0.3, 10.7, 11.2, 11.5], "bonds_at_the_saddle": "Si–H 2.15 Å", "log10_prefactor": 13.8}, {"step": "SiH2CH3* → SiHCH3* + H*", "times": "3", "rev-vdW-DF2": [0.13, 0.26, 11.1, 11.5, 11.8], "r²SCAN+rVV10": [0.16, 0.3, 10.6, 11.1, 11.4], "optB88-vdW": [0.15, 0.29, 10.7, 11.2, 11.5], "RPBE": [0.17, 0.28, 10.8, 11.3, 11.6], "bonds_at_the_saddle": "Si–H 2.00 Å", "log10_prefactor": 13.8}, {"step": "SiHCH3* → SiCH3* + H*", "times": "3", "rev-vdW-DF2": [0.36, 0.61, 7.9, 8.9, 9.6], "r²SCAN+rVV10": [0.44, 0.66, 7.4, 8.5, 9.3], "optB88-vdW": [0.4, 0.64, 7.6, 8.7, 9.4], "RPBE": [0.61, 0.64, 6.5, 7.6, 8.4], "bonds_at_the_saddle": "Si–H 2.11 Å", "log10_prefactor": 14.2}, {"step": "SiCH3* → CH3* + Si*", "times": "3", "rev-vdW-DF2": [0.26, 0.96, 3.7, 5.5, 6.7], "r²SCAN+rVV10": [0.27, 1.02, 3.1, 5.0, 6.3], "optB88-vdW": [0.32, 0.95, 3.9, 5.6, 6.8], "RPBE": [0.36, 0.92, 4.2, 5.9, 7.0], "bonds_at_the_saddle": "C–Si 2.72 Å", "log10_prefactor": 13.9}, {"step": "CH3* + H* → CH4*", "times": "3", "rev-vdW-DF2": [-0.4, 0.74, 6.3, 7.7, 8.6], "r²SCAN+rVV10": [-0.43, 0.77, 5.9, 7.4, 8.4], "optB88-vdW": [-0.48, 0.7, 6.7, 8.0, 8.9], "RPBE": [-0.74, 0.55, 8.2, 9.3, 10.0], "bonds_at_the_saddle": "C–H 1.69 Å", "log10_prefactor": 14.1}, {"step": "CH4* → CH4(g)", "times": "3", "rev-vdW-DF2": [0.25, 0.25, 12.0, 12.2, 12.4], "r²SCAN+rVV10": [0.29, 0.29, 11.5, 11.9, 12.1], "optB88-vdW": [0.27, 0.27, 11.7, 12.1, 12.3], "RPBE": [-0.12, 0.0, 13.0, 13.1, 13.1], "log10_prefactor": 14.4}, {"step": "2 H* → H2*", "times": "3", "rev-vdW-DF2": [0.11, 0.74, 6.3, 7.6, 8.5], "r²SCAN+rVV10": [0.14, 0.79, 5.8, 7.2, 8.2], "optB88-vdW": [0.07, 0.74, 6.3, 7.6, 8.6], "RPBE": [-0.01, 0.69, 6.8, 8.0, 8.9], "bonds_at_the_saddle": "H–H 1.36 Å", "log10_prefactor": 14.1}, {"step": "H2* → H2(g)", "times": "3", "rev-vdW-DF2": [0.38, 0.38, 11.3, 11.9, 12.2], "r²SCAN+rVV10": [0.42, 0.42, 10.9, 11.5, 12.0], "optB88-vdW": [0.36, 0.36, 11.6, 12.1, 12.4], "RPBE": [0.17, 0.17, 13.0, 13.1, 13.1], "log10_prefactor": 15.2}]}]}, "competing_reactions": {"fastest_steps_of_each_reactant_and_ligand": {"TiCl4*": [{"step": "TiCl4* → TiCl3* + Cl*", "values": "as above"}, {"step": "TiCl4* + SiH3* → TiCl3* + SiH3Cl*", "rev-vdW-DF2": [0.07, 4.0, 5.6, 6.7], "r²SCAN+rVV10": [0.08, 0.89, 3.6, 5.3, 6.4], "optB88-vdW": [0.11, 0.86, 3.9, 5.5, 6.6], "RPBE": [0.02, 0.81, 4.5, 6.0, 7.0], "bonds_at_the_saddle": "Ti–Cl 2.37 Å, Cl–Si 2.83 Å", "log10_prefactor": 13.1}, {"step": "TiCl4* + Si* → TiCl3* + SiCl*", "rev-vdW-DF2": [0.11, 0.86, 3.3, 4.9, 6.0], "r²SCAN+rVV10": [0.18, 0.91, 2.7, 4.4, 5.6], "optB88-vdW": [0.09, 0.88, 3.1, 4.7, 5.8], "RPBE": [0.05, 0.91, 2.7, 4.4, 5.6], "bonds_at_the_saddle": "Ti–Cl 3.02 Å, Cl–Si 2.20 Å", "log10_prefactor": 12.4}, {"step": "TiCl4* → TiCl4(g)", "rev-vdW-DF2": [2.41, 2.41, -7.5, -3.2, -0.2], "r²SCAN+rVV10": [2.46, 2.46, -8.0, -3.6, -0.6], "optB88-vdW": [2.43, 2.43, -7.7, -3.4, -0.4], "RPBE": [0.79, 0.79, 9.8, 11.0, 11.9], "log10_prefactor": 18.0}], "SiH3CH3*": [{"step": "SiH3CH3* → SiH2CH3* + H*", "values": "as above"}, {"step": "SiH3CH3* → SiH3CH3(g)", "rev-vdW-DF2": [1.17, 1.17, 4.7, 6.8, 8.2], "r²SCAN+rVV10": [1.23, 1.23, 4.2, 6.3, 7.8], "optB88-vdW": [1.09, 1.09, 5.6, 7.5, 8.8], "RPBE": [0.38, 0.38, 13.0, 13.1, 13.1], "log10_prefactor": 17.1}, {"step": "SiH3CH3* → SiH3* + CH3*", "rev-vdW-DF2": [0.37, 1.14, 0.8, 2.8, 4.3], "r²SCAN+rVV10": [0.38, 1.21, 0.1, 2.3, 3.8], "optB88-vdW": [0.44, 1.2, 0.2, 2.4, 3.9], "RPBE": [0.62, 1.35, -1.4, 1.1, 2.8], "bonds_at_the_saddle": "C–Si 2.27 Å", "log10_prefactor": 12.9}]}, "the_precursor_alone": {"about": "One dose and purge of the precursor on the clean face at 400 °C, in rev-vdW-DF2's simulation.", "gases_given_off_less_taken_up_per_nm2": {"TiCl4(g)": -1.2, "TiCl3(g)": 0.57, "SiCl2(g)": 0.0055}, "left_on_each_nm2": {"Cl*": 1.1, "TiCl3*": 0.58, "Si*": 0.32}, "one_of_its_routes": "TiCl4(g) → TiCl3(g) + Cl*", "steps": [{"step": "TiCl4(g) → TiCl4*", "values": "as above"}, {"step": "TiCl4* → TiCl3* + Cl*", "values": "as above"}, {"step": "TiCl3* → TiCl3(g)", "rev-vdW-DF2": [3.21, 3.21, -15.2, -9.4, -5.4], "r²SCAN+rVV10": [3.13, 3.13, -14.3, -8.7, -4.8], "optB88-vdW": [3.17, 3.17, -14.8, -9.1, -5.1], "RPBE": [1.78, 1.78, 0.1, 3.2, 5.3], "log10_prefactor": 18.8}]}, "by_thermodynamics": {"about": "Each reactant's most favourable overall reaction by itself or with the film, whatever its rate, among the calculated solids and this network's gases, by rev-vdW-DF2's free energy at 300 °C.", "TiCl4": "none", "SiH3CH3": {"reaction": "3 TiSi(s) + SiH3CH3(g) → 2 TiSi2(s) + TiC(s) + 3 H2(g)", "electronic energy, and free energy at 200, 300 and 400 °C with each gas at 1 bar, in eV": {"rev-vdW-DF2": [-0.01, -1.32, -1.52, -1.72], "r²SCAN+rVV10": [0.28, -1.02, -1.22, -1.43], "optB88-vdW": [0.23, -1.08, -1.27, -1.48], "RPBE": [0.69, -0.61, -0.81, -1.02]}, "agreement": "The functionals agree on the sign at 300 °C, where they differ by up to 0.71 eV, or 59% of its mean size."}}, "decomposition_in_the_gas": {"method": "Single points in Gaussian bases in our DFT code, on PBE0-D3(BJ) structures, for the single steps that a search with the learned potential OrbMol-v2 found likeliest. Saddles have transition-state theory's rates, and bonds that break without one a ceiling, from rejoining at every collision. The rates are for 10 Pa of the vapour in 100 Pa of N2, and are forward ones alone, so less is lost where the products rejoin. Surfaces, chains and routes of several steps aren't counted, and can be far faster. Against 5 measured rates of silanes' and aluminium alkyls' eliminations at high pressure, the rates were off by a mean factor of 18.1 in ωB97M-V, 19.8 in PBE0-D3(BJ) and 86.0 in r²SCAN-D4. As free-energy barriers, in ωB97M-V, 8 differences between them of over 0.2 eV (0.68 on average) were 29% off, and 100% had the right sign. So ωB97M-V missed our pass mark (tenfold, with differences under 50% off and 85% right in sign). No transition metal's rate was checked, nor the slowing at low pressure. These rates aren't in the simulation.", "TiCl4": {"fastest_at_400_°C": "TiCl4 → TiCl3 + Cl", "log10 of a ceiling on the calculated channels' forward rate per second at 200, 300 and 400 °C": {"ωB97M-V": [-22.1, -15.8, -11.4], "PBE0-D3(BJ)": [-23.9, -17.2, -12.6], "r²SCAN-D4": [-27.6, -20.2, -15.1], "ωB97M(2)": [-24.8, -17.9, -13.2], "CCSD(T)": [-24.4, -17.6, -13.0]}}, "SiH3CH3": {"fastest_at_400_°C": "SiH3CH3 → SiHCH3 + H2", "doubts": ["This molecule is one of the check's. At 915 °C and high pressure, ωB97M-V's rate for single molecules is 1.8 times too slow."], "log10 of the calculated channels' forward rate per second at 200, 300 and 400 °C": {"ωB97M-V": [-14.1, -9.2, -5.7], "PBE0-D3(BJ)": [-12.9, -8.2, -4.9], "r²SCAN-D4": [-12.6, -7.9, -4.7], "ωB97M(2)": [-15.1, -10.0, -6.4], "CCSD(T)": [-14.6, -9.5, -6.0]}}}}, "simulated_growth": {"about": "Simulated every 25 °C. Growth is the metal's atoms a nm² in the last cycle, and counts from 0.15. It's unlimited, as in chemical vapour deposition, if it's over 30 or if a dose of the precursor by itself still deposits over a quarter as much after 200 to 1,900 s of it, on the shared steps, which lack any traps or routes that this cycle's add. That deposit may then still be changing, by tenfold or more. What one reactant deposits otherwise is named at about that share, and etching is a net loss of the metal. Such rates assume an endless supply of gas. Self-limited growth needn't be saturated, since the cycle may clear the residues that stop a reactant by itself. A window is where growth is self-limited, the metal's share of the deposit is within 9 at.% of the film's, the precursor doesn't go on depositing with its residues, and no foreign solid is named. One is named only if it's favoured at the end of every dose (in unlimited growth, of the precursor's), among the elements and the incomplete set of compounds, nearly all binary, that were calculated. The face also has to hold over one atom a nm² of each of its foreign elements, even if only in whole ligands, so a solid may be favoured within a window too. Of several, the one that gains most for each of its atoms is named, though another may be more stable. All four functionals put every checked deposition from a halide, a carbonyl or RuO4 too far uphill, by about half of its enthalpy's mean size, so a lack of growth, or etching, may be false even where they agree.", "rev-vdW-DF2": {"outcomes": {"50 to 100 °C": "no growth of TiSi, with solid C favoured", "125 to 325 °C": "no growth of TiSi, with solid SiC favoured", "350 to 500 °C": "no growth of TiSi, with solid C favoured", "525 to 550 °C": "no growth of TiSi, with solid C favoured; a dose converts or removes nearly all of the main solid within reach, so the amounts may depend on that assumed depth", "575 to 650 °C": "etching, with solid C favoured; a dose converts or removes nearly all of the main solid within reach, so the amounts may depend on that assumed depth"}, "°C": [100, 150, 200, 250, 300, 350, 400], "Ti in a cycle": [0, 0, 0, 0, 0, 0, 0], "Si in a cycle": [0, 0, 0, 0, 0, 0, 0], "Ti from the precursor alone": [0, 0, 0, 0, 0, 0, -0.051], "at_400_°C_where_the_cycles_give_no_growth": {"left_on_each_nm2": {"Si*": 15, "C2*": 4.1}, "most_limiting_step": "TiCl* → Ti* + Cl*, in the dose and purge of TiCl4. Its barrier on the bare face is 1.06 eV. Made ten times faster both ways, it raises the growth a few cycles later from 2.1e-07 to 2e-06, the most of 39 tried that pile up no residue. Over the last 20 of 200 more cycles the mean growth is 2e-06 with that haste, and 2.1e-07 without. It makes a bare adatom, which real growth may not need."}}, "r²SCAN+rVV10": {"outcomes": {"50 to 75 °C": "no growth of TiSi, with solid C favoured", "100 °C": "no growth of TiSi, with solid SiC favoured", "125 °C": "no growth of TiSi, with solid C favoured", "150 to 300 °C": "no growth of TiSi, with solid SiC favoured", "325 to 475 °C": "no growth of TiSi, with solid C favoured", "500 to 550 °C": "no growth of TiSi, with solid C favoured; a dose converts or removes nearly all of the main solid within reach, so the amounts may depend on that assumed depth", "575 to 650 °C": "etching, with solid C favoured; a dose converts or removes nearly all of the main solid within reach, so the amounts may depend on that assumed depth"}, "°C": [100, 150, 200, 250, 300, 350, 400], "Ti in a cycle": [0, 0, 0, 0.0088, 0, 0, 0], "Si in a cycle": [0, 0, 0, 0.018, 0, 0, 0], "Ti from the precursor alone": [0, 0, 0, 0, 0, -0.025, "etches all within reach"], "still_changing_in_the_last_cycle": "100 °C", "at_400_°C_where_the_cycles_give_no_growth": {"left_on_each_nm2": {"Si*": 15, "C2*": 4.1}, "most_limiting_step": "None was confirmed. Making Cl* + H* → HCl* ten times faster both ways raises the growth a few cycles later from 1.5e-07 to 5.3e-07, the most of 40 tried that pile up no residue, but that gain fades. Over the last 20 of 200 more cycles the mean growth is 1.4e-07 with that haste, and 2.2e-07 without. No other step was followed so long."}}, "optB88-vdW": {"outcomes": {"50 to 100 °C": "no growth of TiSi, with solid C favoured", "125 to 250 °C": "no growth of TiSi, with solid SiC favoured", "275 to 425 °C": "no growth of TiSi, with solid C favoured", "450 to 525 °C": "no growth of TiSi, with solid C favoured; a dose converts or removes nearly all of the main solid within reach, so the amounts may depend on that assumed depth", "550 to 650 °C": "etching, with solid C favoured; a dose converts or removes nearly all of the main solid within reach, so the amounts may depend on that assumed depth"}, "°C": [100, 150, 200, 250, 300, 350, 400], "Ti in a cycle": [0, 0, 0, 0, 0, 0, 0], "Si in a cycle": [0, 0, 0, 0, 0, 0, 0], "Ti from the precursor alone": [0, 0, 0, 0, 0, -0.0076, -0.082], "still_changing_in_the_last_cycle": "50 °C", "at_400_°C_where_the_cycles_give_no_growth": {"left_on_each_nm2": {"Si*": 14, "C2*": 4.1}, "most_limiting_step": "C2H2* → C2H2(g), in the dose and purge of SiH3CH3. Its barrier on the bare face is 2.46 eV. Made ten times faster both ways, it raises the growth a few cycles later from -4.9e-07 to 0.0036, the most of 41 tried that pile up no residue. Over the last 20 of 200 more cycles the mean growth is 0.0037 with that haste, and -4.9e-07 without."}}, "RPBE": {"outcomes": {"50 to 125 °C": "no growth of TiSi, with solid C favoured", "150 to 375 °C": "no growth of TiSi", "400 °C": "no growth of TiSi; a dose converts or removes nearly all of the main solid within reach, so the amounts may depend on that assumed depth", "425 to 650 °C": "etching; a dose converts or removes nearly all of the main solid within reach, so the amounts may depend on that assumed depth"}, "°C": [100, 150, 200, 250, 300, 350, 400], "Ti in a cycle": [0, 0, 0, 0, 0, 0, 0], "Si in a cycle": [0, 0, 0, 0, 0, 0, 0], "Ti from the precursor alone": [0, 0, 0, 0, -0.013, "etches all within reach", "etches all within reach"], "still_changing_in_the_last_cycle": "50 °C", "at_400_°C_where_the_cycles_give_no_growth": {"left_on_each_nm2": {"Si*": 14, "Cl*": 0.073}}}, "rev-vdW-DF2, if every adsorbate crowds every other": {"50 to 125 °C": "no growth of TiSi, with solid C favoured", "150 to 525 °C": "no growth of TiSi", "550 to 650 °C": "etching; a dose converts or removes nearly all of the main solid within reach, so the amounts may depend on that assumed depth"}, "rev-vdW-DF2, if a metal atom can join or leave the film with one halogen, as at a kink": {"50 to 100 °C": "no growth of TiSi, with solid C favoured", "125 to 325 °C": "no growth of TiSi, with solid SiC favoured", "350 to 500 °C": "no growth of TiSi, with solid C favoured", "525 to 650 °C": "etching, with solid C favoured; a dose converts or removes nearly all of the main solid within reach, so the amounts may depend on that assumed depth"}}, "one_simulated_cycle": {"about": "Cycle 62 of rev-vdW-DF2's simulation at 400 °C, on each nm². Only the largest amounts are given.", "doses": [{"dose": "TiCl4", "gases_given_off_less_taken_up": {"TiCl4(g)": -2.0, "TiCl3(g)": 2.0, "SiCl2(g)": 0.98}, "left_after_its_purge": {"Si*": 14, "C2*": 4.1}, "change_in_solids": {"TiSi2(s)": -0.34, "TiSi(s)": 0.24, "Ti5Si4(s)": 0.021}}, {"dose": "SiH3CH3", "gases_given_off_less_taken_up": {"H2(g)": 2.5, "SiH3CH3(g)": -0.99, "C2H2(g)": 0.49, "CH3(g)": 0.005}, "left_after_its_purge": {"Si*": 15, "C2*": 4.1}, "change_in_solids": {"TiSi2(s)": 0.34, "TiSi(s)": -0.24, "Ti5Si4(s)": -0.021}}]}, "simulated_window_up_to_400_°C": {"rev-vdW-DF2": "none", "r²SCAN+rVV10": "none", "optB88-vdW": "none", "RPBE": "none", "agreement": "No functional has one.", "rev-vdW-DF2, if every adsorbate crowds every other": "none", "rev-vdW-DF2, if a metal atom can join or leave the film with one halogen, as at a kink": "none"}}